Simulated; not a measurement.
{"formula": "SbO2F", "space_group": "Cc", "property": "point defect", "of": {"defect": "F vacancy"}, "method": {"name": "DD-RSH-CAM supercell at one k-point, with the atoms held where r²SCAN left them after a search in PBEsol, and corrected for its size", "program": "Our DFT code for the hybrid's energies, with VASP 6.6.1 for the search and the defect's orbitals, our DFT code for the band gap and the permittivities, and pydefect 0.10.1 for the correction", "known_error": "Seven anion vacancies' levels were 0.2 eV from measured ones on average. Those checks against measurement, and any on this hybrid's levels in the notes, took its energies from VASP, and weren't repeated with our DFT code's, which are used here."}, "notes": ["Charges from +1 to −1 were calculated, in a supercell of 64 atoms whose images lie 10.1 Å apart. There, at one mean-value k-point, away from Γ, VASP relaxed seven defect structures with PBEsol, and then, with r²SCAN, the best at each charge that the defect held. A relaxation stops, often at its first step in the second functional, once it is predicted to gain under 4 meV more in the first or 8 meV in the second, and that gain is counted. One that runs out of steps may have up to 50 meV left. The size correction (after Kumagai and Oba) uses a static permittivity of 8.8 to 14.1 by axis.", "In our tests on nine oxides of Zn, Cd or main-group metals, DD-RSH-CAM's gap was always wider than the measured one, by 0.7 eV on average. So this gap may be too wide, and levels may lie nearer one edge or both than is given.", "The remaining notes are on the crystal's structure and ground state.", "The gap in r²SCAN is typically 20 to 30% too narrow, by our tests."], "caution": "Some of these results are doubtful; see the notes after them.", "values": {"host_band_gap_eV": 4.94, "stable_charges": [1, 0, -1], "further_charges_may_be_stable": true, "transition_levels": [{"charges": "+1/0", "above_valence_band_eV": 4.35, "below_conduction_band_eV": 0.59}, {"charges": "0/-1", "above_valence_band_eV": 4.72, "below_conduction_band_eV": 0.22}]}, "structure": {"cell": {"a": 8.618, "b": 5.17, "c": 5.468, "beta": 124.58}, "sites": [["Sb", "4a", 0, 0.2185, 0], ["O", "4a", 0.0665, 0.0781, 0.7489], ["O", "4a", 0.2403, 0.3804, 0.2622], ["F", "4a", 0.4315, 0.0559, 0.7495]], "relaxed_in": "r²SCAN", "starting_structure": "a calculated one from the Materials Project"}, "ground_state": {"method": "r²SCAN", "program": "our DFT code", "energy_above_hull_meV_per_atom": 24, "magnetic_order": "none"}, "notes_on_the_results": {"notes": ["VASP then ran DD-RSH-CAM on four of the defect's structures and on the perfect cell, with the atoms held. Those are the states that were stable in r²SCAN or might become so, and the hybrid hasn't tested any other charge. The valence-band top is the perfect cell's highest level, moved by r²SCAN's step from its k-point to the true top, and the gap of 4.9 eV is DD-RSH-CAM's by our DFT code. These values leave out spin–orbit coupling, which hardly changes the ground state's gap. DD-RSH-CAM's share of exact exchange falls from 100% at short range to 28% at long range, which is the inverse of the crystal's electronic permittivity, and is half way between at 0.3 Å. Our DFT code then ran each of VASP's DD-RSH-CAM supercells again, with its own PAW files, starting from VASP's spins, and sought no other spin. The hybrid's energies and forces, the potentials for its size corrections and the perfect cell's levels are all our DFT code's. VASP's runs give only the shapes and heights of the defect's orbitals, which decide whether a state counts, and the atoms' shares of the spin.", "As the Fermi level rises through the gap, the defect's charge goes from +1 to 0, then −1. (+1/0) lies 4.35 eV above the valence-band top and 0.59 eV below the conduction-band bottom. (0/−1) lies 4.72 eV above the valence-band top and 0.22 eV below the conduction-band bottom.", "Counting from the valence-band top, the study from r²SCAN's energies, in HSE06's gap of 3.2 eV, has (+1/0) at 2.53 eV. That puts (+1/0) 0.70 eV below HSE06's conduction-band bottom. That study's energy at a charge of 0 isn't plain r²SCAN's, whose self-interaction tends to spread a carrier. The trapped electron's energy is taken from its orbital, as calculated in the same structure without that carrier. Not all of that study's levels are settled.", "At a charge of +1, its 2 nearest Sb (at first 2.09 to 2.12 Å away) move about 0.25 Å outwards. At a charge of 0, with one unpaired electron and 60% of the atoms' spin on one Sb and one O, its 2 nearest Sb (at first 2.09 to 2.12 Å away) move by up to 0.2 Å outwards. At a charge of −1, its 2 nearest Sb (at first 2.09 to 2.12 Å away) move by up to 0.2 Å inwards.", "At a charge of −1, DD-RSH-CAM leaves a force of 0.9 eV/Å, net of any in the perfect cell, on an atom, so that state might gain up to some tenths of an eV by relaxing. With self-interaction taken out, the study in r²SCAN traps an electron 0.70 eV from the conduction-band bottom, at a charge of 0. Methods can differ by half an eV or more on such a carrier, even on one structure.", "No starting structure put a second electron into the first one's distortion, so a state with two may lie lower than any here, which would deepen its level or add one.", "The remaining notes are on the crystal's structure and ground state.", "The crystal lies 24 meV per atom above another structure of this formula, one from our own calculations in space group P2_1/c, whose strongest bonds, judged by their lengths, form layers."]}, "run_times": {"this_property": ["Our DFT code, r²SCAN DFPT permittivity and Born charges with their ground state (8 atoms, 144 k-points, further k-points of its own for the field's response): 45 s on 4 vCPUs (Intel Xeon 6975P-C).", "Our DFT code, RPA@r²SCAN dielectric matrix at one q-point with its ground state (8 atoms, 4 k-points, 900 empty bands, 150 eV screening cutoff): 20 s on 16 vCPUs (Intel Xeon).", "Our DFT code, DD-RSH-CAM single point (8 atoms, 100 k-points): 28 s on 16 vCPUs (Intel Xeon).", "Our DFT code, DD-RSH-CAM's screened stand-in single point with band energies (8 atoms, 100 k-points, bands at 2 k-points): 61 s on 16 vCPUs (Intel Xeon).", "Our DFT code, r²SCAN single point (8 atoms, 100 k-points): 8 s on 4 vCPUs (Intel Xeon 6975P-C).", "Our DFT code, HSE06 single point with band energies (8 atoms, 100 k-points, bands at 2 k-points): 24 s on 16 vCPUs (Intel Xeon).", "Our DFT code, r²SCAN single point with band energies (8 atoms, 196 k-points, bands at 4 k-points): 11 s on 4 vCPUs (Intel Xeon).", "Our DFT code, r²SCAN DFPT Γ-point phonons, permittivity and Born charges with their ground state (8 atoms, 144 k-points, further k-points of its own for the field's response): 36 s on 16 vCPUs (Intel Xeon).", "pydefect, finite-size charge corrections, 16 runs: 2 to 3 s each on 4 vCPUs (AMD EPYC), summing to 36 s.", "Our DFT code, DD-RSH-CAM single point of a supercell, 5 runs (1 k-point): from 2.1 min (63 atoms) to 14 min (63 atoms, spin-polarised) on 4 vCPUs (Intel Xeon), summing to 34 min.", "Its runs, timed or not, include those on the perfect crystal, and the semilocal search for the defect's structures."]}}